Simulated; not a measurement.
{"formula": "Zr2Pt2GaBi", "space_group": "I-42d", "property": "Pockels effect", "method": {"name": "r²SCAN perturbation theory for χ⁽²⁾, the Raman tensors, the Born charges and the vibrations at Γ, in a clamped cell at 0 K and at low optical frequency", "program": "The DFT code, with our own scripts for combining those by Veithen, Gonze and Ghosez's formula", "known_error": "In our tests on three crystals whose gaps in r²SCAN are under 1.5 eV, CdSe's r was 0.9 times the measured one, GaAs's 1.4 times, and CuCl's had the wrong sign."}, "notes": ["r is in Voigt's notation, with x, y and z along a, b and c. Symmetry gives the entries that aren't listed, and all change sign in the inverted crystal.", "Each largest value is over all polarisations of the light and directions of the field. The field's sense, which isn't given, is the one that makes r positive, and its parts' signs follow that.", "A field E changes the refractive index n by −n³rE/2.", "If spin–orbit coupling, which this response leaves out, makes the real gap narrower than r²SCAN's is without it, the electrons' response is probably larger, and if it closes or inverts the gap these values don't hold.", "The tests that give the known error had no compound of Bi.", "The remaining notes are on the crystal's structure and ground state.", "In an intermetallic compound, boride, carbide or silicide of a transition metal, the gap in r²SCAN can be too wide as well as too narrow.", "With spin–orbit coupling a gap in r²SCAN is usually too narrow, so it needn't be nearer the real one than the gap without."], "structure": {"cell": {"a": 6.359, "c": 12.672}, "sites": [["Zr", "8c", 0, 0, 0.2442], ["Pt", "8d", 0.2343, 0.25, 0.125], ["Ga", "4a", 0, 0, 0], ["Bi", "4b", 0, 0, 0.5]], "relaxed_in": "r²SCAN", "starting_structure": "a calculated one from the Open Quantum Materials Database"}, "values": {"largest_r_pm_per_V": 1.8, "largest_n3r_pm_per_V": 134, "largest_n3r_over_the_permittivity_along_the_field_pm_per_V": 6.13, "of_the_largest_r": {"light_polarised": "at θ = 54° from z and φ = 45° from x", "field": "at θ = 57° from z and φ = 45° from x", "electrons_part_pm_per_V": 2.39, "ions_part_pm_per_V": -0.59, "clamped_permittivity_along_the_field": 21.9, "vibrations_that_give_most": [{"frequency_cm-1": 183, "part_pm_per_V": -0.3, "kinetic_energy": "68% on Zr, 17% on Ga and 13% on Pt"}, {"frequency_cm-1": 197, "part_pm_per_V": -0.15, "kinetic_energy": "63% on Zr, 21% on Pt and 16% on Ga"}]}, "r_pm_per_V": {"r41": -1.58, "r63": -1.52}, "electrons_parts_pm_per_V": {"r41": -2.07, "r63": -2.08}, "ions_parts_pm_per_V": {"r41": 0.49, "r63": 0.56}, "refractive_indices_for_light_polarised": {"across c": 4.204, "along c": 4.215}}, "ground_state": {"method": "r²SCAN", "program": "dft", "energy_above_hull_meV_per_atom": 0, "magnetic_order": "none"}, "notes_on_the_results": {"notes": ["The electrons' response keeps r²SCAN's own gap, which is about 1.1 eV on its k-mesh, though a mesh can miss the band edges. The cell is clamped, as above its acoustic resonances, so the part that a piezoelectric strain adds is left out.", "The product n³r is largest for about the same light and field as r.", "The ratio of n³r to the clamped permittivity along the field is largest for about the same light and field as r."]}, "run_times": {"this_property": ["r²SCAN DFPT Raman tensors and χ⁽²⁾ with their ground state (12 atoms, 4×4×4 k-mesh, 7×7×7 k-mesh for the density and further k-points of its own for the field's response): 4.2 min on 16 vCPUs (Intel Xeon).", "r²SCAN DFPT Γ-point phonons, permittivity and Born charges with their ground state (12 atoms, 5×5×5 k-mesh, further k-points of its own for the field's response): 84 s on 16 vCPUs (AMD EPYC).", "Together these used 89 vCPU-minutes."]}}